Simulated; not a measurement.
{"formula": "Hf2ZrIr", "space_group": "P4/mmm", "property": "optical response and colour of a metal", "method": {"name": "r²SCAN", "program": "dft", "known_error": "In our tests on 21 metals, its reflectance near 633 nm missed the measured one by 4 percentage points in the median, but by 19 to 28 in copper, TiN and AuAl₂, and in an earlier test by 38 in VN."}, "notes": ["The spectrum is that of independent particles, without local fields or spin–orbit coupling. The free electrons' damping isn't calculated, but taken as 0.1 eV. The transitions between bands are smeared by 0.1 eV, and their lifetimes, which would smooth peaks and dips, are left out.", "A reflectance is a flat surface's at normal incidence, and the colour is that of its mirror reflection in daylight. They and ε are means over polarisations. The film is free-standing and has that mean ε, and the sunlight is AM1.5G. The sphere is far smaller than the wavelength, and a value for a range is a mean over photon energy.", "The lowest plasmon is taken as the first energy at which ε₁ rises through zero with an ε₂ under 2, or under 5 if that zero is sharp. The strongest peak of energy loss can lie far higher. Over 8 eV ε₁ often grazes zero, so the plasmon can be many eV wide, and another zero could have counted. Its energy hasn't been tested against measurement."], "structure": {"cell": {"a": 3.291, "c": 7.331}, "sites": [["Hf", "2g", 0, 0, 0.2825], ["Zr", "1c", 0.5, 0.5, 0], ["Ir", "1d", 0.5, 0.5, 0.5]], "relaxed_in": "r²SCAN", "starting_structure": "a calculated one from the Alexandria database"}, "values": {"unscreened_plasma_energy_of_free_electrons_eV": 4.38, "least_unscreened_plasma_energy_over_polarisations_eV": 4.12, "polarisation_of_plasmon_and_onset": "none, as they are those of the mean ε", "lowest_plasmon_eV": 17.09, "interband_onset_eV": null, "reflectance_percent": {"450 nm": 52, "550 nm": 58, "633 nm": 60, "650 nm": 61}, "permittivity_at_633_nm": {"ε1": -4.4, "ε2": 24}, "interband_ε2": {"0.5 eV": 80, "0.75 eV": 53, "1 eV": 41, "1.25 eV": 28, "1.5 eV": 26, "2 eV": 23, "3 eV": 13, "5 eV": 13}, "plasmonic_quality_−ε1/ε2_at_633_nm": 0.19, "colour_CIELAB": {"L*": 81, "a*": 0, "b*": 6, "C*": 6}, "sunlight_absorbed_by_an_opaque_piece_percent": 39, "daylight_through_a_10_nm_film_percent": 22, "width_of_hyperbolic_range_eV": 0.0, "absorption_of_a_small_sphere_in_water_um2_per_um3": {"400 to 700 nm": 16, "700 to 1350 nm": 4.8}, "mean_interband_ε2_from_800_to_2500_nm": 42}, "ground_state": {"method": "r²SCAN", "program": "dft", "energy_above_hull_meV_per_atom": 105, "magnetic_order": "none"}, "notes_on_the_results": {"notes": ["The free electrons' plasma energy is 4.38 eV (4.5 across c and 4.1 along c). The mean ε₁ first rises through zero at 1.50 eV, but with an ε₂ of 26 that is too damped to count as a plasmon. The lowest zero that is sharp, or has little loss, is the plasmon at 17.09 eV.", "Up to 8 eV, the mean ε₂ of the transitions between bands has a local peak of 13 at 5.1 eV. It is already over 1 at 0.3 eV, the lowest energy that is looked at, so no onset is given. A clear window, in which it stays under 1 just above the plasmon, is looked for only where the plasmon lies under 5 eV.", "At 633 nm, depending on the polarisation, it reflects 62% across c and 56% along c, a contrast of 6 points.", "The absorption of a small sphere of it in water has no strong, clear peak between 0.5 and 5 eV, but rises to 38 μm² per μm³ by 5 eV. The sphere's plasmon needs ε₁ near −3.5 and a small ε₂.", "From 2.56 eV to 3.07 eV, ε₁ is negative for one polarisation and positive for another, and that is the widest of several such stretches. But to count as hyperbolic it has to be larger in size than ε₂ in both, and no such range is 0.05 eV wide. Within that stretch it comes nearest at 2.80 eV, where ε is −4.7 + 14i across c and 4.2 + 15i along c."]}, "run_times": {"this_property": ["r²SCAN single point with independent-particle optics (4 atoms, 726 k-points, 363-point k-mesh for the optics, 86 bands, k·p interpolation between the k-points): 24 s on 4 vCPUs (AMD EPYC)."]}}